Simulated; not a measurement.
{"formula": "RhAu5", "space_group": "Amm2", "property": "electric field gradients and quadrupole couplings", "method": {"name": "r²SCAN", "program": "dft", "known_error": "These runs use the DFT code's usual PAW data, as the ground state did."}, "notes": ["The gradients are for atoms at rest. Vzz is the tensor's principal value of largest size. A coupling is the size of eQVzz/h, for the isotope's tabulated quadrupole moment Q (Stone, IAEA, INDC(NDS)-0833, 2021). A site's number counts its element's sites in the structure's order.", "Spin–orbit coupling is left out, which can move the gradients at and beside Au. In our tests it moved some heavy elements' by next to nothing, and Bi's in Bi₂Se₃ by over half.", "The gradients are those of the magnetic state, whose order, uneven filling of the orbitals or slight distortion can give a site a gradient or an asymmetry that the structure's symmetry forbids. Where it makes a site's atoms differ, the largest is given. An NQR line leaves out the hyperfine field of that order, which would split it.", "The remaining notes are on the crystal's structure and ground state.", "The magnetic orders were compared without spin–orbit coupling, which is strong on Rh, and can change which is lowest.", "r²SCAN can give a metal moments that are too large, or that the real one lacks, and can choose the wrong order."], "caution": "Some of these results are doubtful; see the notes after them.", "structure": {"cell": {"a": 4.813, "b": 2.825, "c": 14.961}, "sites": [["Rh", "2a", 0, 0, 0], ["Au", "2a", 0, 0, 0.3355], ["Au", "2a", 0, 0, 0.6619], ["Au", "2b", 0.5, 0, 0.2228], ["Au", "2b", 0.5, 0, 0.553], ["Au", "2b", 0.5, 0, 0.8902]], "relaxed_in": "r²SCAN", "starting_structure": "a calculated one from the Alexandria database"}, "values": {"sites": {"Rh": {"Vzz_1e21_V_per_m2": 6.58, "asymmetry": 0.0}, "Au1": {"Vzz_1e21_V_per_m2": 2.2, "asymmetry": 0.75, "Vzz_axis": "along a", "isotope": "197Au", "quadrupole_coupling_size_MHz": 29.1, "highest_NQR_line_MHz": 15.8}, "Au2": {"Vzz_1e21_V_per_m2": 2.76, "asymmetry": 0.26, "Vzz_axis": "along a", "isotope": "197Au", "quadrupole_coupling_size_MHz": 36.4, "highest_NQR_line_MHz": 18.4}, "Au3": {"Vzz_1e21_V_per_m2": -1.31, "asymmetry": 0.67, "Vzz_axis": "along b (towards a neighbouring Au)", "isotope": "197Au", "quadrupole_coupling_size_MHz": 17.4, "highest_NQR_line_MHz": 9.3}, "Au4": {"Vzz_1e21_V_per_m2": 1.79, "asymmetry": 0.69, "Vzz_axis": "along c", "isotope": "197Au", "quadrupole_coupling_size_MHz": 23.7, "highest_NQR_line_MHz": 12.8}, "Au5": {"Vzz_1e21_V_per_m2": -1.54, "asymmetry": 0.7, "Vzz_axis": "along c", "isotope": "197Au", "quadrupole_coupling_size_MHz": 20.4, "highest_NQR_line_MHz": 11.0}}}, "ground_state": {"method": "r²SCAN", "program": "dft", "energy_above_hull_meV_per_atom": 95, "magnetic_order": "antiferromagnetic", "kind_of_order_is_decided_in_this_method": false}, "notes_on_the_results": {"notes": ["At Au1, a coarser mesh of k-points changes the gradient by 11%.", "At Au2, a coarser mesh of k-points changes the gradient by 12%.", "At Au3, a coarser mesh of k-points changes the gradient by 13%.", "At Au4, a coarser mesh of k-points changes the gradient by 21%.", "At Au5, a coarser mesh of k-points changes the gradient by 23%.", "By Löwdin's projections in the DFT code, Au1's d orbitals hold 9.74 electrons, and dxy + dx²−y² − (dxz + dyz)/2 − dz² is −0.03, with z along the axis of Vzz; Au2's d orbitals hold 9.74 electrons, and dxy + dx²−y² − (dxz + dyz)/2 − dz² is −0.03, with z along the axis of Vzz; Au4's d orbitals hold 9.73 electrons, and dxy + dx²−y² − (dxz + dyz)/2 − dz² is −0.03, with z along the axis of Vzz. These counts move charge from anions to cations, so they compare only between sites with like neighbours, and to about 0.03 electron. A positive imbalance makes Vzz more positive, but uneven p orbitals, which aren't counted, often outweigh it.", "The gradient at Au1, Au2, Au3, Au4 and Au5 is less sure than the known error says. Those of linear gold(I) were 11 to 38% too small, and those of square-planar gold(III) up to 1.9 mm/s off, most of all where the measured one is near zero.", "At Rh, a coarser mesh of k-points may change the gradient by up to a quarter, or by 0.04 × 10²¹ V/m² where it is small.", "The remaining notes are on the crystal's structure and ground state.", "The magnetic order is undecided, since the lowest states are too close to rank with confidence."]}, "run_times": {"this_property": ["r²SCAN single point with electric field gradients, 3 runs (12 atoms, 1,000 k-points, spin-polarised): 3.2 to 4.4 min each on 16 vCPUs (Intel Xeon), summing to 12 min.", "r²SCAN search for the lowest filling of the orbitals with electric field gradients (12 atoms, 1,000 k-points, spin-polarised): 3.5 min on 16 vCPUs (Intel Xeon).", "r²SCAN single point with electric field gradients on a coarser k-mesh as a check (12 atoms, 540 k-points, spin-polarised): 2.1 min on 16 vCPUs (Intel Xeon).", "r²SCAN single point (12 atoms, 480 k-points, spin-polarised): 94 s on 16 vCPUs (Intel Xeon).", "Together these used 5.1 vCPU-hours."]}}